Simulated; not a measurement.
{"formula": "ScTiAg", "space_group": "P4/nmm", "property": "altermagnetism and spin splitting", "method": {"name": "r²SCAN", "program": "dft", "known_error": "Its classing of a given order agreed with a second analysis for all 137 antiferromagnets in our tests, so it is as sure as the calculated order and structure."}, "notes": ["In the calculated order, spins are opposed in half of the Ti–Ti pairs at 2.75 Å and in all at 3.51 Å. The real crystal's pattern can be another.", "The remaining notes are on the crystal's structure and ground state.", "r²SCAN can give a metal moments that are too large, or that the real one lacks, and can choose the wrong order."], "caution": "The crystal's structure or ground state is in some doubt; see the notes after the results.", "structure": {"origin_choice": 2, "cell": {"a": 3.508, "c": 9.432}, "sites": [["Sc", "2c", 0.25, 0.25, 0.2405], ["Ti", "2c", 0.25, 0.25, 0.5627], ["Ag", "2c", 0.25, 0.25, 0.918]], "relaxed_in": "r²SCAN", "starting_structure": "a calculated one from the Alexandria database"}, "values": {"is_altermagnet": false, "largest_spin_moment_within_a_sphere_μB": 0.8}, "ground_state": {"method": "r²SCAN", "program": "dft", "energy_above_hull_meV_per_atom": 60, "magnetic_order": "antiferromagnetic"}, "notes_on_the_results": {"notes": ["It isn't an altermagnet, since a translation takes one spin's atoms to the other's, which makes the two spins' bands the same at every k-point. None of the orders that were searched is one.", "The remaining notes are on the crystal's structure and ground state.", "In its magnetic order, a distortion strains the crystal by up to 0.3%, which is averaged out in the structure that is given."]}}